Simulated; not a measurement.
{"formula": "Sr2LaBiO6", "space_group": "C2/m", "property": "orbital make-up of the electronic states", "method": {"name": "r²SCAN, with Löwdin's projections of the states", "program": "our DFT code", "known_error": "In our tests on 61 crystals, our DFT code and VASP agreed within 0.05 eV on a centre and 1 point on a share nine times in ten, but another choice of orbitals often changes a share by 10 to 60% of itself, and typically moves a centre by 0.1 eV, or by 0.3 for an early metal's d and 0.7 for a metal's p."}, "notes": ["Our DFT code projects the states on free atoms' orbitals, made orthogonal by Löwdin's method, and our own script averages over energy, so counts and shares are approximate.", "A shell's centre is the mean energy of the middle 80% of its filled states, over all its element's atoms, and its marks are the means around their 10% and 90% points. Its count includes its share of the bonds, so a formally empty shell has one too.", "What a shell has below the lowest energy that is counted, as in the 2s bands of N, O and F, is left out, so its count can be short.", "Energies are from the valence-band top, and states are counted down to −12 eV, or −17 for Bi 6s. A shell may have gaps between its marks, so its centre is a mean and needn't be a level. Weight in a distant band can pull a mark far out, and the centre too.", "The shares of the highest filled and the lowest empty state are means over any states that are degenerate with them. Those within 0.3 eV can differ, since a flatter band nearby can outweigh that state.", "The rest of the states lies in shells that aren't named, such as most elements' outer s, or in no orbital, as between the atoms. Most metals' empty p shells aren't projected on, so their neighbours' counts and shares take in part of that weight.", "The empty d shell of Sr is projected on for the shares, and not for the counts.", "The d shells of Sr and La are wide enough to take in part of the neighbours' states, so their weight in the filled states can be too high.", "The f shell of La is empty in the free atom, so its count is mixed in from other states, and its weight in the filled states depends much on the projection.", "These states are calculated without spin–orbit coupling, which would split Bi 6p.", "The remaining notes are on the crystal's structure and ground state.", "The gap in r²SCAN is typically 20 to 30% too narrow, by our tests."], "caution": "The crystal's structure or ground state is in some doubt; see the notes after the results.", "structure": {"cell": {"a": 10.412, "b": 6.103, "c": 6.107, "beta": 124.15}, "sites": [["Sr", "4i", 0.246, 0, 0.7223], ["La", "2a", 0, 0, 0], ["Bi", "2d", 0, 0.5, 0.5], ["O", "4i", 0.2699, 0, 0.1567], ["O", "8j", 0.0656, 0.2598, 0.3337]], "relaxed_in": "r²SCAN", "starting_structure": "a guess, made by putting other elements into a known structure and scaling its cell"}, "values": {"filled_shells": {"La 5d": {"electrons_per_atom": 1.3, "centre_eV": -2.03, "lower_mark_eV": -3.7, "upper_mark_eV": -0.9}, "La 4f": {"electrons_per_atom": 0.3, "centre_eV": -1.04, "lower_mark_eV": -2.9, "upper_mark_eV": -0.3}, "Bi 6s": {"electrons_per_atom": 1.0, "centre_eV": -7.95, "lower_mark_eV": -10.5, "upper_mark_eV": -7.7}, "Bi 6p": {"electrons_per_atom": 1.1, "centre_eV": -3.41, "lower_mark_eV": -3.8, "upper_mark_eV": -2.8}, "O 2p": {"electrons_per_atom": 5.0, "centre_eV": -1.37, "lower_mark_eV": -3.3, "upper_mark_eV": -0.4}}, "shares_within_0.3_eV_of_the_valence_band_top_percent": {"O 2p": 92, "Sr 4d": 2, "La 4f": 1, "La 5d": 1, "the rest": 4}, "shares_within_0.3_eV_of_the_conduction_band_bottom_percent": {"O 2p": 40, "Bi 6s": 32, "La 5d": 18, "Sr 4d": 3, "La 4f": 1, "the rest": 7}, "shares_of_the_highest_filled_state_percent": {"O 2p": 94, "La 4f": 1, "Sr 4d": 1, "the rest": 4}, "shares_of_the_lowest_empty_state_percent": {"O 2p": 37, "Bi 6s": 33, "La 5d": 21, "Sr 4d": 3, "the rest": 7}}, "ground_state": {"method": "r²SCAN", "program": "our DFT code", "energy_above_hull_meV_per_atom": 21, "magnetic_order": "none"}, "notes_on_the_results": {"notes": ["The remaining notes are on the crystal's structure and ground state.", "The crystal lies 21 meV per atom above another structure of this formula, one from the Materials Project in space group P2_1/c."]}, "run_times": {"this_property": ["Our DFT code, r²SCAN single point with density of states, 2 runs (10 atoms, 5×5×5 k-mesh, 11×11×11 k-mesh for the density of states): 13 to 18 s each on 16 vCPUs (AMD EPYC).", "Of these, the runs added for the analysis of the shells (methods run: r²SCAN) used 4.8 vCPU-minutes.", "Of these, the runs added for the analysis of the band edges (methods run: r²SCAN) used 3.5 vCPU-minutes.", "A calculation may also rest on runs that weren't added for it."]}}